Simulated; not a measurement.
{"formula": "Cu2InAlTe4", "space_group": "I-4", "property": "point defect", "of": {"defect": "In on Cu's site", "site": ["Cu", "2c", 0, 0.5, 0.25]}, "method": {"name": "r²SCAN+rVV10 supercell at one k-point, searched from several starting structures in PBEsol, corrected for its size, and set against HSE06's band edges", "program": "VASP 6.6.1, with our DFT code for the band edges and the permittivity, and pydefect 0.10.1 for the correction", "known_error": "This sort of defect wasn't checked systematically, but donors' levels deeper than 0.1 eV were 0.4 eV from measured ones on average, and anion vacancies' 0.6 eV; formation energies were 0.5 eV off for Schottky and Frenkel pairs, nearly all in halides, and a like calculation of neutral oxygen vacancies was 0.8 eV off."}, "notes": ["Charges from +2 to −2 were calculated, in a supercell of 48 atoms whose images lie 11.4 Å apart. There, at one mean-value k-point, away from Γ, VASP relaxed 20 defect structures with PBEsol, and then, with r²SCAN+rVV10, the best at each charge that the defect held. A relaxation stops, often at its first step in the second functional, once it is predicted to gain under 4 meV more in the first or 8 meV in the second, and that gain is counted. One that runs out of steps may have up to 50 meV left. The size correction (after Kumagai and Oba) uses a static permittivity of 11.6 to 11.9 by axis. Of two sites it is on the one that is lowest at a charge of +2, by 0.01 eV in PBEsol. Its other charges were started only there, and on another site its levels may differ.", "The remaining notes are on the crystal's structure and ground state.", "r²SCAN+rVV10 puts Cu's and Ag's filled d levels too high, so such a compound's gap is typically 0.6 to 1.1 eV too narrow, and can close.", "With spin–orbit coupling a gap in r²SCAN+rVV10 is usually too narrow, so it needn't be nearer the real one than the gap without."], "caution": "Some of these results are doubtful; see the notes after them.", "values": {"host_band_gap_eV": 1.55, "stable_charges": [2, 0, -2], "further_charges_may_be_stable": true, "transition_levels": [{"charges": "+2/0", "above_valence_band_eV": 0.86, "below_conduction_band_eV": 0.69}, {"charges": "0/-2", "above_valence_band_eV": 1.54, "below_conduction_band_eV": 0.0}], "formation_energy_with_fermi_level_at_valence_band_top_eV": {"+2": -0.06, "0": 1.66, "-1": 3.51, "-2": 4.75}, "formation_energy_with_fermi_level_in_mid_gap_eV": 1.49, "growth_for_these_energies": {"favours_the_defect": "most", "chemical_potentials_from_elements_at_0_K_eV": {"In": -0.45, "Cu": -0.03}, "in_equilibrium_with": ["solid CuAlTe₂ from the Materials Project", "solid InTe (structure by analogy)"]}, "opposite_growth": {"chemical_potentials_from_elements_at_0_K_eV": {"In": -1.18, "Cu": -0.13}, "in_equilibrium_with": ["solid CuAlTe₂ from the Materials Project", "solid CuTe from the Materials Project"], "adds_to_formation_energy_eV": 0.63}}, "structure": {"cell": {"a": 6.106, "c": 12.182}, "sites": [["Cu", "2a", 0, 0, 0], ["Cu", "2c", 0, 0.5, 0.25], ["In", "2b", 0, 0, 0.5], ["Al", "2d", 0, 0.5, 0.75], ["Te", "8g", 0.2286, 0.2372, 0.1303]], "relaxed_in": "r²SCAN+rVV10", "starting_structure": "a calculated one, made by putting other elements into a structure from the Materials Project or the Crystallography Open Database and relaxing it with the learned potential PET-OMat"}, "ground_state": {"method": "r²SCAN+rVV10", "program": "our DFT code", "energy_above_hull_meV_per_atom": 2, "magnetic_order": "none"}, "notes_on_the_results": {"notes": ["Aligned by the mean electrostatic potential, HSE06's valence-band top lies 0.43 eV below r²SCAN+rVV10's, and its conduction-band bottom 0.13 eV above r²SCAN+rVV10's, whose gap is 0.99 eV with the supercell's settings. These values leave out spin–orbit coupling, which narrows the ground state's gap by 0.18 eV. Unless it is said below, a deep level stays put while those edges move, so its depth changes by that edge's shift.", "The level (+2/0) takes more than one electron at once, but there the charge +1 lies 0.00 eV higher with its electron self-trapped (and its self-interaction taken out), so near that a negative U isn't shown. The level (0/−2) takes more than one electron at once (negative U), and there the charge −1 lies 0.31 eV higher.", "At a charge of +2, it has 4 Te at 2.79 Å, where Cu had 4 Te at 2.58 Å. At a charge of 0, it has 4 Te at 2.88 to 3.46 Å, 1 Cu at 2.95 Å, 1 In at 3.07 Å and 1 Al at 3.11 Å, where Cu had 4 Te at 2.58 Å (of which 1 Te is now 4.20 Å away), and lies 1.8 Å off the site. At a charge of −2, it has 1 Cu at 2.89 Å, 5 Te at 2.99 to 3.41 Å, 1 In at 3.07 Å and 1 Al at 3.16 Å, where Cu had 4 Te at 2.58 Å (of which 1 Te is now 5.13 Å away), and lies 2.6 Å off the site, and one In atom has moved 1.9 Å off its site.", "These energies put the crystal 2 meV per atom above its competing phases of other formulas, which is within the functional's error, so it is taken as level with them, which narrows the chemical potentials' range or fixes them.", "The following capture's numbers are only for information, and aren't settled, since one of its two states is never stable. At a charge of +1 the defect can capture a hole from the valence-band top, which frees 0.87 eV. The atoms then move, by 3.9 amu^½ Å in mass-weighted distance, and give 0.28 eV to phonons, so the emission peaks at 0.58 eV. Of that relaxation, 0.03 eV is the correction for the cell's size, mostly for the ions' polarisation beyond it. The motion and its forces are only those within the cell. By the forces that set off that motion, the phonons' mean energy is 18 meV, and so the Huang–Rhys factor is 15. That makes the band 0.17 eV wide at half its height in the cold, and 0.29 eV at 300 K. The two states' parabolas cross 0.30 eV up, which is the classical barrier to capture without light. Any error in HSE06's gap passes into these energies. This capture is at the level (+2/+1), 0.87 eV above the valence-band top and 0.68 eV below the conduction-band bottom. That isn't among the levels above, since the state at a charge of +1 misses being stable by 0.00 eV where it comes nearest. In that state the electron traps itself. 33% of its orbital is on one In, with 45% in all on four Te nearby. The In's 4 bonds to Te, of 2.79 Å, lengthen by 0.14 Å.", "At a charge of −2 at least one starting structure didn't settle, or rearranged the whole cell, and is left out. That near the conduction-band bottom, and at so high a charge, (0/−2) may not lie in the gap at all, given the error of the correction for the cell's size.", "With the Fermi level at the valence-band top, the formation energy is 0.80 eV at a charge of +1. By these runs that charge is never stable.", "With the Fermi level less than 0.03 eV above the valence-band top its energy is below zero, so it would form until it had pushed the Fermi level back.", "The level (0/−2) lies inside r²SCAN's own conduction band, and would leave the gap if it moved with that edge to HSE06's. At a charge of −2 it has moved so far that it is really an interstitial beside a vacancy. Only the nearest neighbours are listed, so longer bonds may be left out."]}, "run_times": {"this_property": ["Our DFT code, r²SCAN single point, 2 runs (8 atoms): 8 s (4×4×4 k-mesh) and 15 s (200 k-points) on 4 vCPUs (AMD EPYC).", "Our DFT code, r²SCAN single point with band energies, 3 runs (8 atoms): from 12 s (4×4×4 k-mesh, bands at 23 k-points) to 22 s (4×4×4 k-mesh, bands at 62 k-points) on 4 vCPUs (AMD EPYC), summing to 46 s.", "Our DFT code, HSE06 single point with band energies (8 atoms, 75 k-points, bands at 2 k-points): 67 s on 16 vCPUs (AMD EPYC).", "Our DFT code, r²SCAN DFPT Γ-point phonons, permittivity and Born charges with their ground state (8 atoms, 5×5×5 k-mesh, 7×7×7 k-mesh for the density and further k-points of its own for the field's response): 89 s on 16 vCPUs (AMD EPYC).", "pydefect, finite-size charge corrections, 24 runs: 2 to 3 s each on 4 vCPUs, summing to 54 s.", "Its runs, timed or not, include those on the perfect crystal, and any on an element, but not those behind its hull of competing phases."]}}